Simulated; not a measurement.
{"formula": "FeNiP4", "space_group": "P2/m", "property": "electric field gradients and quadrupole couplings", "method": {"name": "r²SCAN", "program": "our DFT code", "known_error": "In our tests on 74 crystals, none a known magnet or with a U, 83 quadrupole couplings lay typically 10% from the measured ones, but small ones can be far off, and in four salts with nearly degenerate d orbitals Fe's Mössbauer splittings were mostly 1.6 to 3 times too large."}, "notes": ["The gradients are for atoms at rest. Vzz is the tensor's principal value of largest size. A coupling is the size of eQVzz/h, for the isotope's tabulated quadrupole moment Q (Stone, IAEA, INDC(NDS)-0833, 2021). A site's number counts its element's sites in the structure's order.", "The gradient at Ni is less sure than the known error says. In our repeats of gradients over 0.3 × 10²¹ V/m² that passed our other checks, our DFT code's and VASP's sizes differed by over a quarter at 17 of 48 sites of Ni and 12 of 44 of Ir, against 4% of all others.", "The gradients are those of the magnetic state, whose order, uneven filling of the orbitals or slight distortion can give a site a gradient or an asymmetry that the structure's symmetry forbids. Where it makes a site's atoms differ, the largest is given. An NQR line leaves out the hyperfine field of that order, which would split it.", "The remaining notes are on the crystal's structure and ground state.", "r²SCAN puts the magnetic metals Cr, Fe and Co too low in energy beside many of their compounds, so one that has been made can seem unstable, most of all where that element is among its competing phases.", "r²SCAN can give a metal moments that are too large, or that the real one lacks, and can choose the wrong order."], "caution": "Some of these results are doubtful; see the notes after them.", "structure": {"cell": {"a": 4.757, "b": 3.006, "c": 5.565, "beta": 90.17}, "sites": [["Fe", "1a", 0, 0, 0], ["Ni", "1h", 0.5, 0.5, 0.5], ["P", "2m", 0.175, 0, 0.3687], ["P", "2n", 0.3187, 0.5, 0.876]], "relaxed_in": "r²SCAN", "starting_structure": "a calculated one from the Open Quantum Materials Database"}, "values": {"sites": {"Fe": {"Vzz_1e21_V_per_m2": 8.42, "asymmetry": 0.84}, "Ni": {"Vzz_1e21_V_per_m2": -2.44, "asymmetry": 0.63, "Vzz_axis": "towards a neighbouring P", "isotope": "61Ni", "quadrupole_coupling_size_MHz": 9.55, "highest_NQR_line_MHz": 5.08}, "P1": {"Vzz_1e21_V_per_m2": -6.67, "asymmetry": 0.41}, "P2": {"Vzz_1e21_V_per_m2": -4.69, "asymmetry": 0.03}}}, "ground_state": {"method": "r²SCAN", "program": "our DFT code", "energy_above_hull_meV_per_atom": 15, "magnetic_order": "antiferromagnetic", "kind_of_order_is_decided_in_this_method": false}, "notes_on_the_results": {"notes": ["By Löwdin's projections, Ni's d orbitals hold 8.73 electrons, and dxy + dx²−y² − (dxz + dyz)/2 − dz² is 0.00, with z along the axis of Vzz. These counts move charge from anions to cations, so they compare only between sites with like neighbours, and to about 0.03 electron. A positive imbalance makes Vzz more positive, but uneven p orbitals, which aren't counted, often outweigh it.", "At Fe, P1 and P2, a coarser mesh of k-points may change the gradient by up to a quarter, or by 0.04 × 10²¹ V/m² where it is small.", "Where the asymmetry is near 1, Vzz's sign and axis say little.", "The remaining notes are on the crystal's structure and ground state.", "The magnetic order is undecided, since the lowest states are too close to rank with confidence."]}, "run_times": {"this_property": ["Our DFT code, r²SCAN single point with electric field gradients, 2 runs (12 atoms, spin-polarised): 21 s (528 k-points) and 39 s (1,152 k-points) on 16 vCPUs (AMD EPYC).", "Our DFT code, r²SCAN single point (12 atoms, 576 k-points, spin-polarised): 31 s on 16 vCPUs (AMD EPYC).", "Together these used 24 vCPU-minutes."]}}